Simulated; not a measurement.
{"formula": "K2SnO3", "space_group": "Pnma", "property": "band gap under pressure", "method": {"name": "r²SCAN, from cells of slightly less and more volume with the shape and atoms relaxed, at 0 K", "program": "dft", "known_error": "In our tests of r²SCAN on nine mostly stiff crystals without moments, the gap's dE/d ln V was on average 1.0 eV from the measured one and its dE/dP 7 meV per GPa, though a soft crystal's error per GPa can be many times that."}, "notes": ["The slopes leave out spin–orbit coupling, which can change them.", "The remaining notes are on the crystal's structure and ground state.", "The gap in r²SCAN is typically 20 to 30% too narrow, by our tests."], "values": {"gap_slope_with_pressure_meV_per_GPa": 57.8, "gap_slope_with_log_volume_eV": -2.92, "least_direct_gap_slope_with_log_volume_eV": -2.92, "hydrostatic_bulk_modulus_GPa": 50.6}, "structure": {"cell": {"a": 5.756, "b": 10.344, "c": 7.035}, "sites": [["K", "8d", 0.2334, 0.0879, 0.1135], ["Sn", "4c", 0.2683, 0.25, 0.6602], ["O", "4c", 0.3401, 0.25, 0.392], ["O", "8d", 0.0075, 0.1207, 0.7262]], "relaxed_in": "r²SCAN", "starting_structure": "a measured one from the Crystallography Open Database"}, "ground_state": {"method": "r²SCAN", "program": "dft", "energy_above_hull_meV_per_atom": 0, "band_gap_eV": 2.91, "band_gap_with_spin_orbit_eV": 2.91, "magnetic_order": "none"}, "notes_on_the_results": {"notes": ["With 2% less and more volume (steps of 0.02 in ln V), and the shape and atoms relaxed, the pressure changes by +1.06 and −0.96 GPa, which is a bulk modulus of 50.6 GPa. Each 1% of volume changes a by 0.19%, b by 0.37% and c by 0.45%.", "The r²SCAN gap changes by +59 meV when squeezed and by −58 meV when stretched, so dE/d ln V is −2.92 eV and dE/dP is 57.8 meV per GPa.", "The gap stays direct, so the least direct gap has nearly the same slope."]}, "run_times": {"this_property": ["r²SCAN relaxation in a fixed cell, 6 runs (24 atoms, 96 k-points): from 14 s (3 steps) to 36 s (4 steps) on 16 vCPUs (AMD EPYC), summing to 2.3 min.", "r²SCAN single point with band energies, 3 runs (24 atoms, 24 k-points, bands at 28 k-points): 10 s each on 16 vCPUs (AMD EPYC), summing to 30 s.", "Together these used 45 vCPU-minutes."]}}